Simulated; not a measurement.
{"formula": "K2Yb2BiSb", "space_group": "P4mm", "property": "electric field gradients and quadrupole couplings", "method": {"name": "r²SCAN+rVV10", "program": "dft", "known_error": "In our tests on 74 crystals, 83 quadrupole couplings of various elements lay typically 10% from the measured ones, and within 25% four times in five, though small ones can be far off."}, "notes": ["The gradients are for atoms at rest. Vzz is the tensor's principal value of largest size. A coupling is the size of eQVzz/h, for the isotope's tabulated quadrupole moment Q (Stone, IAEA, INDC(NDS)-0833, 2021, and for Bi arXiv:2503.19488). A site's number counts its element's sites in the structure's order. The gradients are calculated with harder PAW data than usual, which can change the gradients at elements other than Bi by about a tenth.", "Spin–orbit coupling is left out, which can move the gradients at and beside Yb, Bi and Sb. In our tests it moved some heavy elements' by next to nothing, and Bi's in Bi₂Se₃ by over half.", "The remaining notes are on the crystal's structure and ground state.", "r²SCAN binds trivalent Yb too weakly, by about 0.6 eV for each Yb atom beyond its usual error, and divalent YbCl₂ by 0.4, in our tests against measurement.", "r²SCAN puts ytterbium's filled 4f states too high, so the real gap may be much wider than r²SCAN's.", "With spin–orbit coupling a gap in r²SCAN+rVV10 is usually too narrow, so it needn't be nearer the real one than the gap without."], "values": {"sites": {"K1": {"Vzz_1e21_V_per_m2": -0.133, "asymmetry": 0.0, "isotope": "39K", "quadrupole_coupling_size_MHz": 0.193, "highest_NQR_line_MHz": 0.097}, "K2": {"Vzz_1e21_V_per_m2": -0.22, "asymmetry": 0.0, "isotope": "39K", "quadrupole_coupling_size_MHz": 0.318, "highest_NQR_line_MHz": 0.159}, "Yb": {"Vzz_1e21_V_per_m2": null}, "Bi": {"Vzz_1e21_V_per_m2": 11.8, "asymmetry": 0.0, "Vzz_axis": "along c (towards a neighbouring K)", "isotope": "209Bi", "quadrupole_coupling_size_MHz": 120, "highest_NQR_line_MHz": 20.0}, "Sb": {"Vzz_1e21_V_per_m2": 4.37, "asymmetry": 0.0, "isotope": "121Sb", "quadrupole_coupling_size_MHz": 57.3, "highest_NQR_line_MHz": 17.2}}}, "structure": {"cell": {"a": 5.226, "c": 8.397}, "sites": [["K", "1a", 0, 0, 0], ["K", "1b", 0.5, 0.5, 0.2685], ["Yb", "2c", 0.5, 0, 0.6396], ["Bi", "1a", 0, 0, 0.4239], ["Sb", "1b", 0.5, 0.5, 0.8438]], "relaxed_in": "r²SCAN+rVV10", "starting_structure": "a calculated one from the Open Quantum Materials Database"}, "ground_state": {"method": "r²SCAN+rVV10", "program": "dft", "energy_above_hull_meV_per_atom": 26, "magnetic_order": "none"}, "notes_on_the_results": {"notes": ["In 10²¹ V/m², Vzz comes out as +5.16 (asymmetry 0.66) at Yb. That isn't given as a value, since the f shell may be partly filled, and this calculation can't be relied on for which of its orbitals are filled.", "By Löwdin's projections, Bi's p orbital along the axis of Vzz holds 1.36 electrons, and the two across it 1.39 each on average. These counts move charge from anions to cations, so they compare only between sites with like neighbours, and to about 0.03 electron. In our tests an imbalance of under 0.2 electron followed the gradient poorly.", "The remaining notes are on the crystal's structure and ground state.", "Spin–orbit coupling takes the ground state's density of states at the Fermi level from 0.00 to 11.52 per eV per atom."]}, "run_times": {"this_property": ["r²SCAN+rVV10 single point with electric field gradients (6 atoms, 150 k-points, 800 eV cutoff): 1.8 min on 4 vCPUs (Intel Xeon).", "r²SCAN+rVV10 single point (6 atoms, 150 k-points): 49 s on 4 vCPUs (AMD EPYC).", "Together these used 11 vCPU-minutes."]}}